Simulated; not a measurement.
{"formula": "ZrVAs", "space_group": "Pnma", "property": "relaxed structure and formation energy", "method": {"name": "r²SCAN", "program": "dft", "known_error": "On magnetic metals in our tests, it missed measured formation enthalpies by 0.08 eV per atom and volumes by 2% on average. Its competing phases and elements may have used any of our builds. Put on one zero, their energies agreed within 0.13 meV per atom in nine of ten, but about one magnetic run in fifty ended in another state."}, "notes": ["A learned potential took the relaxation's first steps, and DFT finished it. No distortion of lower symmetry was looked for, except any that an order of spins or orbitals brings, so the crystal may be unstable against one.", "The hull is built from a list of measured and predicted phases of these elements, in the same method. Most of those were relaxed by a learned potential and then loosely by DFT, which in a few left the potential's cell as it was.", "In our tests the cohesive energies of 22 transition metals missed by 0.4 eV per atom on average, and a compound carries its elements' errors in proportion.", "The states at the Fermi level are averaged over about 0.1 eV.", "The formation energy is relative to ω-Zr (lower in r²SCAN than its usual form), bcc V and black As (not its usual form)."], "caution": "Some of these results are doubtful; see the notes after them.", "structure": {"cell": {"a": 6.801, "b": 3.614, "c": 8.146}, "sites": [["Zr", "4c", 0.0415, 0.25, 0.1686], ["V", "4c", 0.1268, 0.25, 0.5587], ["As", "4c", 0.2577, 0.25, 0.8622]], "relaxed_in": "r²SCAN", "before_relaxation": {"source": "a calculated one from the Open Quantum Materials Database", "space_group": "Pnma", "cell": {"a": 6.815, "b": 3.604, "c": 8.126}, "sites": [["Zr", "4c", 0.0443, 0.25, 0.1686], ["V", "4c", 0.1242, 0.25, 0.5568], ["As", "4c", 0.2565, 0.25, 0.8623]]}}, "values": {"formation_energy_eV_per_atom": -0.973, "energy_above_hull_meV_per_atom": 6, "cohesive_energy_eV_per_atom": 5.38, "band_gap_eV": 0.0, "states_at_fermi_level_per_eV_per_atom": 0.26, "unenhanced_sommerfeld_coefficient_mJ_per_K2_per_mol_of_atoms": 0.6, "density_g_per_cm3": 7.2, "volume_Å3_per_atom": 16.68, "magnetic_order": "antiferromagnetic", "kind_of_order_is_decided_in_this_method": true, "net_moment_μB_per_formula_unit": 0.0, "dimensions_of_bonding": 3, "is_polar": false, "nearest_neighbours_Å": {"V–As": 2.54, "Zr–As": 2.73}, "neighbours": {"Zr": "5 As (2 at 2.73, 2 at 2.76 and 1 at 2.90 Å), 6 V at 3.03 to 3.37 Å and 6 Zr (2 at 3.34, 2 at 3.61 and 2 at 3.65 Å)", "V": "4 As (2 at 2.54, 1 at 2.59 and 1 at 2.63 Å), 2 V at 2.68 Å and 6 Zr at 3.03 to 3.37 Å [VAs₄ tetrahedron, angles 91 to 119°]", "As": "4 V (2 at 2.54, 1 at 2.59 and 1 at 2.63 Å) and 5 Zr (2 at 2.73, 2 at 2.76 and 1 at 2.90 Å)"}, "lowest_mixture_of_other_formulas": [{"formula": "Zr3As2", "space_group": "Pnma", "share_of_atoms": 0.556, "formation_energy_eV_per_atom": -1.201, "structure_is_from": "the Materials Project"}, {"formula": "V3As", "space_group": "Pm-3n", "share_of_atoms": 0.444, "formation_energy_eV_per_atom": -0.527, "structure_is_from": "the Materials Project"}], "energy_above_that_mixture_meV_per_atom": -71}, "notes_on_the_results": {"notes": ["Through its 5 As, Zr shares edges with 6 Zr and 6 V, and corners with 8 Zr (Zr–As–Zr 138°) and 8 V. Through its 4 As, V shares edges with 6 Zr and 2 V, and corners with 8 Zr and 8 V (V–As–V 91 to 134°).", "The crystal lies 6 meV per atom above another structure of this formula, one from our own calculations in space group I4/mmm. That structure has a formation energy of −0.979 eV per atom and 16.8 Å³ per atom, and is listed with 6 atoms in its primitive cell. On its own mesh of k-points, that structure's gap is zero in r²SCAN (a full calculation may find another magnetic order, and a gap that differs by about 1 eV).", "The relaxed crystal is itself among the listed phases, one built by analogy with a form of ZrVP.", "Only some starts reach its moments, and DFT often gives such a metal moments that the real one lacks, so this one's may not be real.", "It has no gap, as the valence and conduction bands overlap, by at least 0.26 eV."]}, "run_times": {"relaxation_and_ground_state": ["The learned potential PET-OMat, first guess at the structure, which DFT may not use (12 atoms): 7 s on 4 vCPUs (AMD EPYC).", "r²SCAN single point, 13 runs (12 atoms): from 12 s (168 k-points, light settings) to 37 s (60 k-points, spin-polarised) on 4 vCPUs, summing to 4.3 min.", "r²SCAN single point, 10 runs (spin-polarised): from 10 s (12 atoms, 168 k-points, light settings) to 70 s (12 atoms, 440 k-points) on 16 vCPUs, summing to 5.2 min.", "r²SCAN relaxation, 3 runs (12 atoms): from 13 s (192 k-points, 6 steps) to 34 s (200 k-points, spin-polarised, 7 steps) on 16 vCPUs, summing to 73 s.", "r²SCAN single point with band energies, 4 runs (12 atoms, 440 k-points, spin-polarised): from 35 s (bands at 49 k-points) to 96 s (bands at 632 k-points) on 16 vCPUs, summing to 3.8 min.", "Together these used 3.0 vCPU-hours."]}}